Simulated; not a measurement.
{"material": "amorphous SiO₂/largely crystalline HfO₂ with an oxide layer of 50% Mo and 50% Pr", "family": "dipole layers between amorphous silica and largely crystalline hafnia", "design": {"dopant": "Pr", "codopant": "Mo", "share": 50}, "added_cations_1e14_per_cm2": {"Mo": 3.63, "Pr": 3.63}, "method": "Learned potentials made this structure. NEP89 quenched the two films, and PET-MAD relaxed them, and then, with every mass set to 25 u, melted the middle of the stack at 5000 K, held it at 3200 K for 4.5 ps, cooled it to 1400 K in 9 ps and then to 100 K, and relaxed it. r²SCAN in our DFT code at 500 eV (PAW, Γ point, dipole correction) then relaxed it for up to 12 steps, towards 0.12 eV/Å. Atoms tagged 0 stayed where the potentials put them, and those tagged 2 moved as one body. The undoped stacks' and crystalline oxides' values were calculated beforehand in our DFT code, with the same PAW files. A threshold shift is the vacuum step of a blank, which is the same stack with a layer of HfO₂, less this stack's. The learned potential is poor for open 4f shells, so it melted La in place of Pr, and only the DFT relaxation tells the two apart. There Pr is trivalent, with its 4f electrons held in the core, so their levels are left out of the gap.", "check_against_measurements": "This method missed its check: for six elements, differences between mean shifts were 0.32 V off, where 0.25 was allowed and predicting no change gives 0.44. That supports a large change's direction, and not its size. The other quantities are unchecked. No measured shift was compared for Mo. No measured shift was compared for Pr.", "limits": "There is no silicon channel, gate metal or fixed charge, and the layer was put at the interface by hand. The potentials have no explicit long-range electrostatics. PET-MAD's energies favour large dipoles more than r²SCAN's do, so it probably exaggerates differences between layers. The slab's free faces can set its gap. The melt's height is fixed by an assumed volume for each oxide, which the added thickness mostly repeats.", "note": "This is one small glass. Its step scatters from glass to glass by 0.6 to 1.2 V, depending on the layer, so only the mean of many is a prediction. A state's shares are as our DFT code divides it among the atoms, and another division would give other shares.", "caution": "Some of these results are doubtful; see the notes after them.", "zero_of_the_shifts": "The blank only adds HfO₂ to HfO₂, which should shift nothing, yet its vacuum step lies 0.26 ± 0.05 V from that of the stack with no layer, for an unknown cause. So the zero of these shifts is unsure by about that much, and those from the blank were mostly more negative than the measured ones.", "threshold_shift_of_all_cells_V": {"mean": -0.447, "standard_error": 0.077, "cells": 127, "mean_from_the_stack_with_no_layer": -0.185}, "r2SCAN": {"vacuum_step_hafnia_less_silica_eV": -0.301, "slab_gap_eV": 2.582, "highest_filled_state_shares": {"O": 0.95, "Si": 0.0, "Hf": 0.05, "Pr": 0.0, "Mo": 0.0}, "lowest_empty_state_shares": {"O": 0.37, "Si": 0.0, "Hf": 0.02, "Pr": 0.02, "Mo": 0.59}, "threshold_shift_V": -1.307, "largest_force_left_eV_per_angstrom": 0.103, "dopants": {"Mo": {"effective_coordination_number": 4.02, "oxygen_bond_angstrom": 1.785, "share_of_its_oxygens_on_Si": 0.0, "share_of_its_oxygens_on_Hf": 0.38}, "Pr": {"effective_coordination_number": 5.31, "oxygen_bond_angstrom": 2.409, "share_of_its_oxygens_on_Si": 0.19, "share_of_its_oxygens_on_Hf": 0.38}}, "Si_O_Si_bridges": 47, "oxygens_on_one_Si": 2, "O_O_bonds": 0}, "structure_from_the_learned_potentials": {"cell_angstrom": [10.5, 10.5, 30.0], "elements": "O O O Si O Si O Si O O O Si Si O Si O Si O O Si O O O Si Si O O O Si Si O Si O Si O Si O Si O Si O O Si O Si O O O O Si O O O O O O O O O O Si O Si O Si O O O O O Si O Hf Hf O Hf O O O O O O Hf O Hf Hf O Hf O Hf O O O O O Hf Hf Hf O O Hf O Hf O O O O Hf Hf O O O Hf O O O Hf O O Hf O O O Hf O O O O O O Hf O Hf O O O Hf O O Hf O O Hf O O O O O Pr O O Mo O Mo O Pr O O Mo Mo O O O O Pr Pr O O O O", "tags": "11101001101000111110100100000011100101010110010010110101001111001000111022211212212212111122111211121212112121212212112221222121211121221212122111111111111111111111111111", "positions_angstrom": [[2.549, 5.688, 9.827], [3.958, 1.658, 12.13], [4.39, 0.774, 9.763], [3.048, 6.274, 8.417], [5.723, 6.098, 9.974], [3.704, 4.766, 5.952], [3.866, 1.414, 7.462], [4.232, 0.106, 12.738], [0.283, 8.855, 11.985], [5.513, 8.206, 5.337], [6.607, 4.908, 12.056], [8.765, 9.824, 6.27], [5.03, 0.634, 8.279], [2.208, 0.648, 5.514], [1.843, 8.996, 11.528], [5.524, 10.02, 11.924], [5.65, 7.35, 8.942], [8.055, 8.943, 11.554], [8.59, 1.587, 9.749], [8.962, 6.721, 6.461], [4.073, 5.535, 12.007], [8.94, 5.704, 7.741], [10.147, 10.12, 5.426], [2.579, 5.975, 11.425], [7.987, 1.631, 8.257], [7.657, 6.452, 5.491], [0.04, 3.918, 8.898], [5.44, 9.821, 7.388], [5.764, 9.775, 5.781], [8.961, 4.293, 8.537], [2.723, 9.933, 12.525], [6.448, 8.808, 11.382], [0.863, 1.397, 9.012], [3.611, 1.467, 5.862], [2.461, 5.691, 5.349], [5.559, 6.033, 11.596], [8.666, 0.412, 7.46], [9.124, 1.929, 11.236], [1.766, 6.825, 7.596], [0.801, 10.272, 9.044], [6.324, 6.992, 7.535], [7.922, 4.301, 9.812], [4.104, 2.168, 10.567], [6.371, 1.542, 8.329], [6.106, 6.777, 5.929], [9.419, 0.558, 12.008], [8.414, 3.063, 7.607], [5.112, 5.533, 5.526], [1.928, 9.669, 10.049], [1.471, 6.856, 5.987], [6.207, 8.635, 9.769], [9.902, 9.724, 9.713], [4.819, 0.511, 5.186], [1.552, 5.111, 12.254], [8.879, 8.308, 6.866], [5.463, 3.105, 10.523], [3.632, 4.993, 7.573], [3.628, 3.132, 5.54], [2.548, 7.575, 11.565], [0.084, 2.698, 11.185], [9.51, 9.6, 11.303], [5.943, 7.486, 12.179], [1.202, 9.896, 5.932], [1.726, 8.403, 5.452], [6.94, 3.728, 11.004], [1.096, 9.805, 7.536], [4.09, 7.516, 8.616], [7.354, 10.024, 5.453], [7.876, 2.721, 11.885], [2.609, 2.881, 10.23], [0.953, 2.816, 9.786], [10.402, 6.494, 5.719], [4.107, 9.407, 24.381], [9.364, 9.402, 24.393], [5.254, 0.654, 24.815], [3.011, 9.458, 20.694], [1.748, 4.092, 21.194], [0.328, 2.402, 22.996], [9.888, 5.842, 19.046], [5.58, 5.906, 22.996], [5.25, 4.156, 24.81], [4.229, 7.787, 20.917], [4.103, 5.903, 24.38], [8.11, 2.402, 22.81], [5.616, 0.71, 19.566], [1.445, 0.654, 23.278], [6.92, 4.156, 21.127], [0.685, 7.467, 19.378], [1.766, 2.412, 19.231], [8.315, 5.866, 20.449], [0.331, 9.403, 22.997], [8.105, 5.905, 22.809], [1.691, 0.689, 21.136], [9.463, 4.227, 20.963], [4.277, 4.119, 20.877], [1.44, 7.652, 23.274], [5.716, 4.042, 19.342], [3.124, 2.424, 20.747], [6.948, 7.633, 21.04], [2.814, 0.658, 24.753], [0.455, 0.731, 19.458], [0.007, 7.648, 24.808], [3.322, 5.925, 20.75], [5.25, 7.654, 24.811], [4.947, 5.989, 19.294], [6.921, 0.691, 21.183], [8.068, 0.654, 24.771], [5.595, 7.929, 19.411], [4.105, 2.403, 24.382], [4.224, 0.679, 21.031], [2.853, 5.9, 22.791], [7.64, 7.288, 18.578], [1.441, 4.152, 23.275], [2.859, 9.414, 22.793], [6.924, 2.268, 19.16], [5.585, 9.407, 23.001], [8.308, 2.45, 20.665], [2.129, 1.856, 15.068], [2.81, 4.155, 24.749], [9.362, 2.399, 24.392], [0.325, 5.901, 22.992], [9.52, 7.798, 20.56], [8.065, 7.654, 24.766], [6.695, 4.154, 23.292], [0.007, 4.151, 24.81], [9.73, 2.48, 19.157], [2.858, 2.401, 22.792], [1.518, 9.38, 19.312], [2.811, 7.656, 24.743], [9.445, 0.6, 20.848], [8.303, 9.426, 20.619], [1.965, 5.801, 19.297], [9.359, 5.9, 24.392], [6.876, 9.62, 19.19], [8.064, 4.153, 24.766], [8.114, 9.411, 22.81], [0.493, 4.158, 19.566], [0.011, 0.651, 24.813], [1.75, 7.597, 21.134], [6.7, 0.655, 23.295], [4.338, 9.555, 19.079], [5.584, 2.404, 23.002], [6.695, 7.655, 23.293], [0.614, 4.068, 17.454], [2.403, 4.962, 15.52], [5.558, 8.012, 17.101], [0.09, 9.831, 15.269], [5.076, 1.46, 16.502], [8.876, 4.25, 16.96], [4.376, 2.356, 19.054], [1.927, 7.653, 14.694], [1.306, 6.405, 15.751], [8.255, 9.118, 16.346], [7.283, 7.704, 16.897], [10.221, 5.858, 15.305], [2.485, 10.094, 15.441], [4.401, 0.025, 14.296], [7.328, 3.133, 15.481], [9.774, 10.452, 16.703], [5.623, 2.987, 15.85], [7.543, 4.822, 18.814], [9.546, 9.873, 18.538], [5.2, 4.106, 17.2], [0.93, 0.642, 17.338], [2.535, 2.973, 17.057], [2.514, 3.424, 13.451], [1.139, 7.348, 17.291], [4.625, 3.444, 14.465], [7.584, 6.266, 15.974], [9.016, 1.443, 16.381]]}, "structure_after_r2SCAN": {"cell_angstrom": [10.5, 10.5, 30.0], "elements": "O O O Si O Si O Si O O O Si Si O Si O Si O O Si O O O Si Si O O O Si Si O Si O Si O Si O Si O Si O O Si O Si O O O O Si O O O O O O O O O O Si O Si O Si O O O O O Si O Hf Hf O Hf O O O O O O Hf O Hf Hf O Hf O Hf O O O O O Hf Hf Hf O O Hf O Hf O O O O Hf Hf O O O Hf O O O Hf O O Hf O O O Hf O O O O O O Hf O Hf O O O Hf O O Hf O O Hf O O O O O Pr O O Mo O Mo O Pr O O Mo Mo O O O O Pr Pr O O O O", "tags": "11101001101000111110100100000011100101010110010010110101001111001000111022211212212212111122111211121212112121212212112221222121211121221212122111111111111111111111111111", "positions_angstrom": [[2.571, 5.695, 9.837], [4.033, 1.775, 12.151], [4.402, 0.809, 9.771], [3.048, 6.274, 8.417], [5.76, 6.151, 9.973], [3.704, 4.766, 5.952], [3.866, 1.414, 7.462], [4.342, 0.205, 12.731], [0.38, 8.998, 12.033], [5.513, 8.206, 5.337], [6.648, 4.96, 12.036], [8.765, 9.824, 6.27], [5.03, 0.634, 8.279], [2.208, 0.648, 5.514], [1.935, 9.034, 11.526], [5.681, 10.135, 11.951], [5.656, 7.393, 8.942], [8.131, 8.891, 11.517], [8.562, 1.572, 9.75], [8.962, 6.721, 6.461], [4.136, 5.605, 12.013], [8.94, 5.704, 7.741], [10.147, 10.12, 5.426], [2.6, 5.956, 11.442], [7.987, 1.631, 8.257], [7.657, 6.452, 5.491], [0.04, 3.918, 8.898], [5.44, 9.821, 7.388], [5.764, 9.775, 5.781], [8.961, 4.293, 8.537], [2.941, 9.954, 12.374], [6.514, 8.872, 11.378], [0.881, 1.396, 9.006], [3.611, 1.467, 5.862], [2.461, 5.691, 5.349], [5.619, 6.104, 11.594], [8.666, 0.412, 7.46], [9.09, 1.94, 11.234], [1.766, 6.825, 7.596], [0.835, 10.274, 9.052], [6.324, 6.992, 7.535], [7.923, 4.32, 9.801], [4.099, 2.218, 10.559], [6.371, 1.542, 8.329], [6.106, 6.777, 5.929], [9.344, 0.576, 12.03], [8.414, 3.063, 7.607], [5.112, 5.533, 5.526], [1.974, 9.629, 10.006], [1.471, 6.856, 5.987], [6.204, 8.689, 9.766], [9.943, 9.747, 9.737], [4.819, 0.511, 5.186], [1.704, 5.003, 12.312], [8.879, 8.308, 6.866], [5.446, 3.184, 10.485], [3.632, 4.993, 7.573], [3.628, 3.132, 5.54], [2.488, 7.547, 11.604], [0.041, 2.686, 11.15], [9.561, 9.631, 11.328], [5.969, 7.562, 12.174], [1.202, 9.896, 5.932], [1.726, 8.403, 5.452], [6.931, 3.763, 10.987], [1.096, 9.805, 7.536], [4.09, 7.516, 8.616], [7.354, 10.024, 5.453], [7.837, 2.738, 11.868], [2.609, 2.888, 10.182], [0.952, 2.814, 9.794], [10.402, 6.494, 5.719], [4.59, 10.198, 24.565], [9.846, 10.193, 24.577], [5.736, 1.444, 24.999], [3.482, 10.243, 20.873], [2.241, 4.873, 21.388], [0.81, 3.192, 23.181], [10.359, 6.625, 19.233], [6.062, 6.696, 23.18], [5.732, 4.947, 24.994], [4.727, 8.589, 21.09], [4.586, 6.694, 24.565], [8.592, 3.193, 22.994], [6.093, 1.496, 19.745], [1.927, 1.444, 23.463], [7.398, 4.956, 21.29], [1.175, 8.244, 19.557], [2.22, 3.205, 19.44], [8.788, 6.655, 20.633], [0.813, 10.194, 23.182], [8.588, 6.696, 22.994], [2.167, 1.468, 21.305], [9.948, 5.018, 21.143], [4.765, 4.895, 21.041], [1.922, 8.443, 23.459], [6.176, 4.831, 19.501], [3.601, 3.202, 20.939], [7.433, 8.402, 21.208], [3.296, 1.449, 24.938], [0.928, 1.526, 19.62], [0.489, 8.439, 24.992], [3.826, 6.72, 20.953], [5.732, 8.445, 24.996], [5.412, 6.777, 19.457], [7.399, 1.497, 21.364], [8.55, 1.445, 24.956], [6.071, 8.711, 19.572], [4.587, 3.194, 24.567], [4.706, 1.456, 21.212], [3.335, 6.691, 22.976], [8.183, 8.13, 18.728], [1.924, 4.942, 23.46], [3.341, 10.205, 22.977], [7.388, 3.072, 19.346], [6.067, 10.197, 23.186], [8.786, 3.253, 20.837], [2.828, 2.342, 15.414], [3.293, 4.946, 24.933], [9.844, 3.19, 24.577], [0.807, 6.692, 23.177], [10.006, 8.62, 20.722], [8.547, 8.445, 24.95], [7.178, 4.945, 23.476], [0.489, 4.941, 24.995], [10.196, 3.316, 19.291], [3.34, 3.192, 22.976], [1.989, 10.157, 19.473], [3.293, 8.446, 24.928], [9.914, 1.403, 20.996], [8.77, 10.216, 20.837], [2.453, 6.59, 19.536], [9.842, 6.691, 24.576], [7.347, 10.404, 19.403], [8.546, 4.944, 24.95], [8.596, 10.202, 22.995], [0.999, 4.96, 19.763], [0.494, 1.442, 24.997], [2.243, 8.402, 21.318], [7.182, 1.446, 23.48], [4.795, 10.341, 19.233], [6.066, 3.195, 23.186], [7.177, 8.446, 23.477], [1.223, 4.995, 17.635], [2.9, 5.428, 15.614], [6.053, 8.8, 17.286], [0.713, 10.473, 15.538], [5.761, 2.1, 16.673], [9.421, 5.097, 17.192], [4.824, 3.118, 19.221], [2.496, 8.139, 15.008], [1.836, 6.898, 16.038], [8.751, 9.951, 16.468], [7.789, 8.526, 17.06], [10.728, 6.509, 15.528], [3.003, 10.556, 15.948], [4.517, 0.207, 14.291], [7.886, 3.976, 15.802], [10.285, 11.225, 16.85], [6.18, 3.673, 16.04], [7.986, 5.653, 18.979], [10.006, 10.715, 18.659], [5.54, 4.778, 17.326], [1.458, 1.43, 17.555], [3.065, 3.628, 17.284], [3.122, 3.788, 13.71], [1.686, 8.02, 17.5], [5.289, 3.967, 14.543], [8.116, 7.068, 16.181], [9.667, 2.254, 16.425]]}, "notes_on_the_results": {"known_limit": "Where our DFT code holds a lanthanide's 4f shell in the core, it uses pslibrary's PAW files with an added f projector. That projector was set by agreement with VASP, so a repeat in VASP isn't wholly independent. "}, "run_times": ["melt and quench of 2 cells with the learned potential PET-MAD, 64 runs (170 atoms): 4,188 to 8,327 s each on 4 vCPUs (AMD EPYC).", "r²SCAN relaxation in our DFT code, 128 runs (170 atoms): 178 to 1,289 s each on 16 vCPUs (AMD EPYC, Intel Xeon).", "HSE06 single point in our DFT code, 4 runs (170 atoms): 519 to 1,327 s each on 16 vCPUs (AMD EPYC, Intel Xeon)."]}